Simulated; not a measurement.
{"formula": "LaAgSn2Te4", "space_group": "P2/m", "property": "band gap under pressure", "method": {"name": "r²SCAN+rVV10, from cells of slightly less and more volume with the shape and atoms relaxed, at 0 K", "program": "dft", "known_error": "In our tests of r²SCAN on nine mostly stiff crystals without moments, the gap's dE/d ln V was on average 1.0 eV from the measured one and its dE/dP 7 meV per GPa, though a soft crystal's error per GPa can be many times that."}, "notes": ["The slopes leave out spin–orbit coupling, which can change them.", "The remaining notes are on the crystal's structure and ground state.", "r²SCAN+rVV10 puts Cu's and Ag's filled d levels too high, so such a compound's gap is typically 0.6 to 1.1 eV too narrow, and can close."], "structure": {"cell": {"a": 7.585, "b": 4.486, "c": 7.942, "beta": 109.63}, "sites": [["Ag", "1a", 0, 0, 0], ["La", "1e", 0.5, 0.5, 0], ["Sn", "1f", 0, 0.5, 0.5], ["Sn", "1g", 0.5, 0, 0.5], ["Te", "2m", 0.2445, 0, 0.7476], ["Te", "2n", 0.2389, 0.5, 0.2421]], "relaxed_in": "r²SCAN+rVV10", "starting_structure": "a calculated one from the Alexandria database"}, "values": {"gap_slope_with_pressure_meV_per_GPa": -73.6, "gap_slope_with_log_volume_eV": 3.51, "least_direct_gap_slope_with_log_volume_eV": 3.33, "hydrostatic_bulk_modulus_GPa": 47.7}, "ground_state": {"method": "r²SCAN+rVV10", "program": "dft", "energy_above_hull_meV_per_atom": 103, "band_gap_eV": 0.46, "band_gap_with_spin_orbit_eV": 0.44, "magnetic_order": "none"}, "notes_on_the_results": {"notes": ["With 2% less and more volume (steps of 0.02 in ln V), and the shape and atoms relaxed, the pressure changes by +1.00 and −0.91 GPa, which is a bulk modulus of 47.7 GPa. Each 1% of volume changes a by 0.43%, b by 0.35% and c by 0.23%, and the angles too.", "The r²SCAN+rVV10 gap changes by −72 meV when squeezed and by +69 meV when stretched, so dE/d ln V is 3.51 eV and dE/dP is −73.6 meV per GPa.", "The least direct gap changes by −71 meV when squeezed and by +62 meV when stretched, so its dE/d ln V is 3.33 eV and its dE/dP is −69.8 meV per GPa."]}, "run_times": {"this_property": ["r²SCAN+rVV10 relaxation in a fixed cell, 7 runs (8 atoms, 144 k-points): from 11 s to 18 s (both of those: 3 steps) on 16 vCPUs, summing to 98 s.", "r²SCAN+rVV10 single point with band energies, 3 runs (8 atoms, bands at 46 k-points): from 6 s (96 k-points) to 12 s (100 k-points) on 16 vCPUs (Intel Xeon), summing to 27 s.", "Together these used 33 vCPU-minutes."]}}